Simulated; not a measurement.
{"formula": "HgIn2Te4", "space_group": "I-4", "property": "phonon spectrum", "method": {"name": "harmonic phonons by finite displacements in r²SCAN+rVV10", "program": "The DFT code for the forces and phonopy 4.13 for the interpolation, with our own scripts for the force constants and sums", "known_error": "In our tests of r²SCAN on insulators without moments, the highest optical frequency at Γ, without any longitudinal shift, was typically 1.3% from the measured one (91 crystals) and the entropy at 298 K 1.2% (62), with nine in ten within about 6 and 4%, but one soft polar mode was 30% too low."}, "notes": ["The force constants are from frozen waves at 4 distinct wavevectors, on a superlattice that is at least 12 Å across.", "The LO–TO splitting is from Born charges and ε∞ found by perturbation theory with r²SCAN.", "The optical frequencies at Γ are without the shift of the longitudinal modes.", "The sums over the modes are given whether or not the crystal survives to each temperature, and leave out anharmonicity and thermal expansion.", "An instability between the calculated wavevectors could be missed, as could a weak one to a uniform strain.", "The Debye temperature is that of a Debye spectrum with the same mean frequency, and can lie far from the usual one, which rests on the sound waves.", "The dispersion's lines are in the reciprocal axes of the conventional cell, and run from Γ up to the wave that doubles the primitive cell. A point with * is interpolated, which is least sure for the lowest branches, and can make a real mode imaginary. At ζ = 0 the longitudinal modes have their shift for that direction.", "Wavevectors q are in the reciprocal axes of the conventional cell.", "The values leave out spin–orbit coupling.", "The remaining notes are on the crystal's structure and ground state.", "Without spin–orbit coupling, a narrow gap in r²SCAN+rVV10 of a compound of Sb, Te, Hg or Tl can be too wide as well as too narrow.", "With spin–orbit coupling a gap in r²SCAN+rVV10 is usually too narrow, so it needn't be nearer the real one than the gap without."], "structure": {"cell": {"a": 6.284, "c": 12.457}, "sites": [["Hg", "2a", 0, 0, 0], ["In", "2b", 0, 0, 0.5], ["In", "2c", 0, 0.5, 0.25], ["Te", "8g", 0.2221, 0.2732, 0.6383]], "relaxed_in": "r²SCAN+rVV10", "starting_structure": "a measured one from the Crystallography Open Database"}, "values": {"has_imaginary_modes": false, "highest_frequency_cm-1": 184, "optical_frequencies_at_gamma_cm-1": [37, 37, 44, 57, 57, 75, 99, 114, 114, 123, 127, 133, 146, 160, 160, 168, 168, 178], "highest_longitudinal_frequency_at_gamma_cm-1": 184, "frequencies_at_zone_boundary_cm-1": {"q = (1/2, 1/2, 0)": [22, 25, 30, 34, 38, 41, 52, 58, 80, 109, 109, 113, 119, 127, 136, 149, 159, 165, 168, 170, 180], "q = (1/2, 0, 1/2)": [28, 34, 38, 40, 44, 49, 57, 60, 68, 102, 108, 118, 120, 127, 129, 145, 166, 167, 171, 172, 176], "q = (0, 0, 1)": [28, 28, 32, 38, 38, 52, 52, 56, 61, 98, 113, 113, 118, 132, 134, 156, 160, 160, 172, 172, 182]}, "dispersion_cm-1": {"(ζ, 0, 0)": {"ζ = 0": [0, 0, 0, 37, 39, 44, 57, 57, 75, 99, 114, 120, 123, 127, 133, 146, 160, 165, 168, 178, 178], "ζ = 1/4*": [20, 23, 30, 37, 42, 43, 55, 57, 74, 98, 114, 116, 125, 125, 130, 145, 162, 166, 170, 175, 177], "ζ = 1/2*": [28, 34, 36, 38, 45, 52, 55, 59, 69, 102, 108, 116, 120, 126, 129, 146, 166, 168, 170, 172, 176], "ζ = 3/4*": [31, 32, 35, 39, 41, 49, 55, 59, 64, 100, 112, 115, 117, 130, 131, 151, 162, 165, 172, 174, 177], "ζ = 1": [28, 28, 32, 38, 38, 52, 52, 56, 61, 98, 113, 113, 118, 132, 134, 156, 160, 160, 172, 172, 182]}, "(ζ, ζ, 0)": {"ζ = 0": [0, 0, 0, 37, 39, 44, 57, 57, 75, 99, 114, 120, 123, 127, 133, 146, 160, 165, 168, 178, 178], "ζ = 1/8*": [12, 18, 24, 37, 40, 42, 56, 57, 75, 99, 113, 118, 125, 127, 132, 146, 160, 166, 168, 176, 178], "ζ = 1/4*": [22, 31, 35, 37, 40, 44, 52, 56, 74, 100, 112, 115, 125, 126, 132, 146, 161, 168, 170, 174, 176], "ζ = 3/8*": [25, 28, 31, 37, 40, 42, 51, 57, 78, 105, 111, 113, 122, 127, 134, 148, 161, 166, 169, 171, 179], "ζ = 1/2": [22, 25, 30, 34, 38, 41, 52, 58, 80, 109, 109, 113, 119, 127, 136, 149, 159, 165, 168, 170, 180]}, "(0, 0, ζ)": {"ζ = 0": [0, 0, 0, 37, 37, 44, 57, 57, 77, 99, 114, 114, 123, 133, 133, 156, 160, 160, 168, 168, 184], "ζ = 1/4*": [11, 11, 18, 37, 37, 43, 57, 57, 75, 100, 114, 114, 124, 127, 137, 156, 160, 160, 168, 168, 183], "ζ = 1/2*": [20, 20, 32, 37, 37, 41, 55, 55, 70, 100, 114, 114, 122, 126, 138, 156, 160, 160, 170, 170, 183], "ζ = 3/4*": [26, 26, 33, 37, 37, 50, 53, 53, 65, 99, 114, 114, 119, 129, 137, 156, 160, 160, 171, 171, 182], "ζ = 1": [28, 28, 32, 38, 38, 52, 52, 56, 61, 98, 113, 113, 118, 132, 134, 156, 160, 160, 172, 172, 182]}}, "density_of_states": {"bin_width_cm-1": 10, "percent_of_modes": [0, 1, 7, 12, 9, 9, 1, 3, 0, 1, 5, 11, 7, 4, 4, 1, 11, 12, 1]}, "mean_frequency_cm-1": 100, "mean_frequency_by_element_cm-1": {"Hg": 60, "In": 115, "Te": 103}, "debye_temperature_of_the_mean_frequency_K": 192, "widest_gap_cm-1": 14, "branch_groups": [{"branches": 9, "range_cm-1": [0, 84], "kinetic_energy_percent": {"Te": 48, "In": 28, "Hg": 23}}, {"branches": 6, "range_cm-1": [98, 138], "kinetic_energy_percent": {"Te": 81, "Hg": 15}}, {"branches": 6, "range_cm-1": [145, 184], "kinetic_energy_percent": {"In": 54, "Te": 46}}], "zero_point_energy_meV_per_atom": 18.6, "vibrational_free_energy_meV_per_atom": {"50 K": 16, "100 K": 7, "200 K": -25, "298 K": -70, "600 K": -250, "1000 K": -549}, "vibrational_entropy_J_per_K_mol_atoms": {"50 K": 11.0, "100 K": 23.0, "200 K": 38.5, "298 K": 48.1, "600 K": 65.3, "1000 K": 78.0}, "isochoric_heat_capacity_J_per_K_mol_atoms": {"50 K": 13.7, "100 K": 20.5, "200 K": 23.6, "298 K": 24.3, "600 K": 24.8, "1000 K": 24.9}, "isochoric_specific_heat_at_298_K_J_per_g_K": 0.181, "mean_on_site_force_constant_N_per_m": {"Hg": 62, "In": 113, "Te": 96}, "rms_displacement_along_one_axis_at_298_K_Å": {"Hg": 0.161, "In": 0.134, "Te": 0.129}, "rms_displacement_along_one_axis_at_0_K_Å": {"Hg": 0.045, "In": 0.044, "Te": 0.043}, "rms_displacement_by_axis_at_298_K_Å": {"Hg": {"c": 0.162, "perpendicular to c": 0.161}, "In": {"c": 0.129, "perpendicular to c": 0.136}, "Te": {"c": 0.128, "perpendicular to c": 0.13}}}, "ground_state": {"method": "r²SCAN+rVV10", "program": "dft", "energy_above_hull_meV_per_atom": 0, "magnetic_order": "none"}, "notes_on_the_results": {"notes": ["The zone's boundary is listed only where a wave doubles the cell. The softest mode there has 47% of its kinetic energy on Te, 30% on Hg and 23% on In."]}, "run_times": {"this_property": ["r²SCAN+rVV10 single point (7 atoms, 256 k-points): 22 s on 4 vCPUs (AMD EPYC).", "r²SCAN+rVV10 single point, 50 runs: from 16 s (7 atoms, 256 k-points) to 56 s (14 atoms, 128 k-points) on 16 vCPUs (AMD EPYC), summing to 27 min.", "r²SCAN DFPT permittivity and Born charges with their ground state (7 atoms, 5×5×5 k-mesh, 9×9×9 k-mesh for the density and further k-points of its own for the field's response): 79 s on 16 vCPUs (AMD EPYC).", "phonopy, phonon spectrum and thermal properties from given force constants (7 atoms): 3 s on 4 vCPUs (AMD EPYC).", "phonopy, phonon density of states from given force constants (7 atoms): 2 s on 4 vCPUs (AMD EPYC).", "phonopy, phonon dispersion from given force constants (7 atoms): 2 s on 4 vCPUs (AMD EPYC).", "Together these used 7.7 vCPU-hours."]}}